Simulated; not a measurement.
{"formula": "La2FeCo", "space_group": "R3m", "property": "magnetic moments under pressure", "method": {"name": "r²SCAN+rVV10, from cells of slightly less and more volume with the shape and atoms relaxed, at 0 K", "program": "dft", "known_error": "In our tests of r²SCAN on three strongly magnetic metals, the net moment's fall with pressure was within 12% of the measured one in two of them, but three times too small in YFe₂, and in 29 crystals whose d ln m/d ln V was 1 or more, another meta-GGA found no magnetic order in half, and typically differed by a factor of two in the rest."}, "notes": ["Its molecules, chains or layers are only weakly bound to one another, so the modulus, and any slope per GPa, is rough.", "The remaining notes are on the crystal's structure and ground state.", "r²SCAN puts the magnetic metals Cr, Fe and Co too low in energy beside many of their compounds, so one that has been made can seem unstable, most of all where that element is among its competing phases.", "r²SCAN+rVV10 can give a metal moments that are too large, or that the real one lacks, and can choose the wrong order."], "structure": {"cell": {"a": 4.04, "c": 21.995}, "sites": [["La", "3a", 0, 0, 0], ["La", "3a", 0, 0, 0.1761], ["Fe", "3a", 0, 0, 0.421], ["Co", "3a", 0, 0, 0.7546]], "relaxed_in": "r²SCAN+rVV10", "starting_structure": "a calculated one from the Alexandria database"}, "values": {"log_moment_slope_with_log_volume": 0.96, "hydrostatic_bulk_modulus_GPa": 32.3}, "ground_state": {"method": "r²SCAN+rVV10", "program": "dft", "energy_above_hull_meV_per_atom": 179, "magnetic_order": "ferromagnetic"}, "notes_on_the_results": {"notes": ["With 2% less and more volume (steps of 0.02 in ln V), and the shape and atoms relaxed, in the same magnetic order, the pressure changes by +0.67 and −0.62 GPa, which is a bulk modulus of 32.3 GPa. Each 1% of volume changes a by 0.25% and c by 0.51%.", "The integral of the spin density's size, which is 1.33 μB per atom, changes by −1.89% when squeezed and by +1.93% when stretched, so d ln m/d ln V is 0.96. The net moment changes by +0.011 and −0.013 μB per formula unit."]}, "run_times": {"this_property": ["r²SCAN+rVV10 relaxation in a fixed cell, 5 runs (4 atoms, 2,646 k-points, spin-polarised): from 34 s (2 steps) to 1.9 min (3 steps) on 16 vCPUs, summing to 6.2 min."]}}